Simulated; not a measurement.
{"material": "HfO2 with Ba on 3.12% of the cation sites and Ta on 6.25% of the cation sites, stress-free", "wanted": "its permittivity, stiffness and piezoelectric constants", "series": ["Fluorite oxides with 1 Ba on cation sites and 2 Ta on cation sites, in a cell of 32 formula units, stress-free: the host changes", "HfO2 with 1 X on cation sites and 2 Ta on cation sites, in a cell of 32 formula units, stress-free: the element X changes", "HfO2 with n Ba on cation sites and 2n Ta on cation sites, in a cell of 32 formula units, stress-free: the number n changes"], "method": "Plane-wave PAW DFT in our DFT code, at 0 K, in a neutral periodic cell of 32 formula units, Hf29Ta2BaO64, with a smooth cutoff centred at 570 eV (510 in HSE06). Structures were searched with the learned potential PET-MAD, and relaxed on the forces of r²SCAN+rVV10. The cations are in one fixed quasi-random arrangement. The search for the tetragonal phase leans against forms in which Hf and Zr lose their eighth bond, so such a form can lie lower. The cell's edges are relaxed and its angles held, but for the monoclinic one. Values in r²SCAN, PBEsol, LDA and HSE06 are each relaxed again in that functional, on its own lattice. Gaps are between the last filled and the first empty level on four k-points that include Γ, after a search for lower electronic states. Optical permittivities and Born charges are by perturbation theory, on k-points that our DFT code refines. The ions' harmonic response, the stiffness and the Berry phases are by finite differences on the k-point (¼, ¼, ¼), and in HSE06 on those four points.", "definitions": "Permittivities are relative and at fixed strain, stiffnesses are at fixed field, and piezoelectric constants are the proper ones. All are those of one domain, with no part from moving walls, hopping defects or a change of phase. Axes 1, 2 and 3 are x, y and z, which lie along or near each cell's a, b and c. In the polar phase a is the long axis, and c points along the polarisation as counted from the fluorite structure. The tetragonal phase has a cell like the fluorite's, and its fourfold axis is that of its largest shift, which is usually a. d33f is along c, with the plane across it clamped. A mean is a third of the trace. The effective polar frequency is that at which one vibration with all the Born charges' strength would give the ions' part of the permittivity. The shifts are means along axis 3, for a field or a strain along it, and linearity is tested only there. Coordinations are Hoppe's effective ones.", "known_errors": ["Mean errors of r²SCAN+rVV10 against measurements at room temperature, with marks that were set beforehand: monoclinic and polar fluorites' static permittivity, 17% on 4 values (mark 25%); bulk yttria-stabilised zirconia's static permittivity, 21% on 4 values (mark 20%) and 44% on 1 change with doping, which misses; doped tetragonal and cubic films' static permittivity, 41% on 6 values (mark 25%), which misses; yttria-stabilised zirconia's optical permittivity, 9% on 1 value (mark 10%).", "For HfO2 and its alloys alone, the sizes were off by these amounts: static permittivity −31 to +145% (8 values).", "For ZrO2 and its alloys alone, the sizes were off by these amounts: static permittivity −11 to +27% (6 values); optical permittivity +9% (1 value).", "Laboratories differ by up to about half on these permittivities. Stiffnesses, piezoelectric constants, strained films and uncompensated vacancies weren't checked against measurements.", "Against denser k-meshes, in one or two doped cells, the semilocal permittivities, stiffnesses and e33 moved by 0.2% at most, and the shears' e by under 2%, but the one k-point splits tetragonal HfO2's two equal principal values by up to 6%.", "In 16 polar cells VASP, along our DFT code's patterns of shifts, differed on average by 2.9% in the ions' part of ε33, 3.7% in e33 and 0.6% in C33.", "In 3 doped hafnias, the standard deviation between two or three quasi-random arrangements was 0 to 2% in the monoclinic phase's mean static permittivity, 1 to 5% in the polar one's, 18 to 39% in the tetragonal one's and 7 to 43% in e33.", "In 5 doped zirconias, the standard deviation between two or three quasi-random arrangements was 0 to 1% in the monoclinic phase's mean static permittivity, 1 to 10% in the polar one's, 2 to 7% in the tetragonal one's and 3 to 32% in e33."], "doubts": ["Some of these results are doubtful; see the notes after them."], "phases": {"polar orthorhombic (Pca2₁)": {"mean_static_permittivity": {"r²SCAN+rVV10": 22.5, "r²SCAN": 23.5, "PBEsol": 23.9, "LDA": 22.5, "HSE06": 22.7}, "static_permittivity_11_22_33": {"r²SCAN+rVV10": [20.2, 25.0, 22.5], "r²SCAN": [20.7, 26.3, 23.5], "PBEsol": [21.4, 27.0, 23.5], "LDA": [20.3, 25.3, 21.9], "HSE06": [19.9, 25.2, 22.9]}, "mean_optical_permittivity": {"r²SCAN+rVV10": 4.79, "r²SCAN": 4.76, "PBEsol": 5.21, "LDA": 5.23, "HSE06": 4.46}, "e33_C_per_m2": {"r²SCAN+rVV10": -1.49, "r²SCAN": -1.38, "PBEsol": -1.42, "LDA": -1.57, "HSE06": -1.4}, "e31_C_per_m2": {"r²SCAN+rVV10": -1.84, "r²SCAN": -2.21, "PBEsol": -1.8, "LDA": -1.48, "HSE06": -2.27}, "e32_C_per_m2": {"r²SCAN+rVV10": -1.51, "r²SCAN": -1.53, "PBEsol": -1.45, "LDA": -1.43, "HSE06": -1.48}, "e15_C_per_m2": {"r²SCAN+rVV10": -0.22, "r²SCAN": -0.28, "PBEsol": -0.21, "LDA": -0.14, "HSE06": -0.3}, "e24_C_per_m2": {"r²SCAN+rVV10": 0.72, "r²SCAN": 0.72, "PBEsol": 0.76, "LDA": 0.78, "HSE06": 0.63}, "d33_pm_per_V": {"r²SCAN+rVV10": -2.4, "r²SCAN": -1.8, "PBEsol": -2.2, "LDA": -2.9, "HSE06": -1.8}, "d31_pm_per_V": {"r²SCAN+rVV10": -3.5, "r²SCAN": -5.3, "PBEsol": -3.6, "LDA": -2.1, "HSE06": -5.7}, "d32_pm_per_V": {"r²SCAN+rVV10": -1.7, "r²SCAN": -1.5, "PBEsol": -1.7, "LDA": -1.7, "HSE06": -1.2}, "d15_pm_per_V": {"r²SCAN+rVV10": -2.3, "r²SCAN": -3.2, "PBEsol": -2.3, "LDA": -1.5, "HSE06": -3.5}, "d24_pm_per_V": {"r²SCAN+rVV10": 7.9, "r²SCAN": 8.1, "PBEsol": 8.9, "LDA": 8.6, "HSE06": 6.8}, "d33f_pm_per_V": {"r²SCAN+rVV10": -4.02, "r²SCAN": -3.68, "PBEsol": -3.97, "LDA": -4.29, "HSE06": -3.66}, "C11_C22_C33_GPa": {"r²SCAN+rVV10": [377, 396, 372], "r²SCAN": [347, 392, 376], "PBEsol": [360, 378, 358], "LDA": [400, 398, 368], "HSE06": [338, 398, 383]}, "C23_C13_C12_GPa": {"r²SCAN+rVV10": [131, 110, 150], "r²SCAN": [130, 100, 136], "PBEsol": [128, 109, 145], "LDA": [136, 126, 165], "HSE06": [130, 95, 133]}, "C44_C55_C66_GPa": {"r²SCAN+rVV10": [93, 93, 132], "r²SCAN": [91, 86, 126], "PBEsol": [86, 86, 124], "LDA": [92, 96, 134], "HSE06": [93, 84, 126]}, "Hill_bulk_and_shear_moduli_GPa": {"r²SCAN+rVV10": [214, 112], "r²SCAN": [204, 109], "PBEsol": [206, 105], "LDA": [223, 112], "HSE06": [203, 109]}, "gap_eV": {"r²SCAN+rVV10": 3.84, "r²SCAN": 3.89, "PBEsol": 3.39, "LDA": 3.33, "HSE06": 5.08}, "lattice_constants_A": {"r²SCAN+rVV10": [5.249, 5.038, 5.064], "r²SCAN": [5.267, 5.05, 5.082], "PBEsol": [5.246, 5.037, 5.063], "LDA": [5.198, 4.997, 5.017], "HSE06": [5.266, 5.052, 5.083]}, "what_explains_them_in_r²SCAN+rVV10": {"volume_per_cation_site_A3": 33.48, "density_g_per_cm3": 10.385, "by_element": {"Ta": {"coordination": 6.7, "bond_A": 2.05, "bader_charge_e": 3.04, "mean_born_charge_e": 6.2, "shift_against_O_pm_per_MV_per_cm": 0.66, "shift_against_O_pm_per_percent_of_strain": -1.09}, "Hf": {"coordination": 6.7, "bond_A": 2.132, "bader_charge_e": 2.73, "mean_born_charge_e": 5.22, "shift_against_O_pm_per_MV_per_cm": 0.72, "shift_against_O_pm_per_percent_of_strain": -1.05}, "Ba": {"coordination": 7.0, "bond_A": 2.482, "bader_charge_e": 1.54, "mean_born_charge_e": 2.92, "shift_against_O_pm_per_MV_per_cm": 0.74, "shift_against_O_pm_per_percent_of_strain": -2.89}, "O": {"coordination": 3.3, "bond_A": 2.125, "bader_charge_e": -1.36, "mean_born_charge_e": -2.61}}, "largest_shear_stress_that_the_held_shape_leaves_GPa": 0.5, "anions'_mean_polar_shift_A": 0.291, "effective_polar_frequency_per_cm": 298, "ions'_part_of_the_permittivity_33": {"linear": 17.8, "between fields of ±1 MV/cm": 17.8}, "with_the_ions_clamped": {"e33_C_per_m2": 0.62, "C33_GPa": 445}, "ions'_part_of_e33_C_per_m2": {"linear": -2.11, "between strains of ±0.5%": -2.11}}}, "tetragonal (P4₂/nmc)": {"mean_static_permittivity": {"r²SCAN+rVV10": 29.5, "r²SCAN": 30.3, "PBEsol": 32.6, "LDA": 31.1, "HSE06": 29.3}, "static_permittivity's_principal_values": {"r²SCAN+rVV10": [23.0, 30.6, 34.8], "r²SCAN": [23.2, 32.3, 35.4], "PBEsol": [24.9, 33.2, 39.6], "LDA": [23.5, 34.1, 35.7], "HSE06": [22.7, 30.7, 34.4]}, "mean_optical_permittivity": {"r²SCAN+rVV10": 4.82, "r²SCAN": 4.79, "PBEsol": 5.24, "LDA": 5.26, "HSE06": 4.49}, "Hill_bulk_and_shear_moduli_GPa": {"r²SCAN+rVV10": [232, 73]}, "gap_eV": {"r²SCAN+rVV10": 4.27, "r²SCAN": 4.3, "PBEsol": 3.76, "LDA": 3.75, "HSE06": 5.45}, "lattice_constants_A": {"r²SCAN+rVV10": [5.161, 5.093, 5.096], "r²SCAN": [5.182, 5.103, 5.106], "PBEsol": [5.155, 5.091, 5.093], "LDA": [5.103, 5.049, 5.051], "HSE06": [5.176, 5.104, 5.105]}, "share_of_Hf_and_Zr_with_eight_bonds_of_those_that_vacancies_allow": {"r²SCAN+rVV10": 0.31, "r²SCAN": 0.31, "PBEsol": 0.34, "LDA": 0.41, "HSE06": 0.31}, "what_explains_them_in_r²SCAN+rVV10": {"volume_per_cation_site_A3": 33.48, "density_g_per_cm3": 10.383, "by_element": {"Ta": {"coordination": 5.7, "bond_A": 1.981, "bader_charge_e": 3.02, "mean_born_charge_e": 6.26, "shift_against_O_pm_per_MV_per_cm": 1.3}, "Hf": {"coordination": 6.7, "bond_A": 2.139, "bader_charge_e": 2.74, "mean_born_charge_e": 5.27, "shift_against_O_pm_per_MV_per_cm": 1.14}, "Ba": {"coordination": 7.9, "bond_A": 2.524, "bader_charge_e": 1.53, "mean_born_charge_e": 2.88, "shift_against_O_pm_per_MV_per_cm": 1.24}, "O": {"coordination": 3.3, "bond_A": 2.13, "bader_charge_e": -1.36, "mean_born_charge_e": -2.63}}, "largest_shear_stress_that_the_held_shape_leaves_GPa": 1.1, "anions'_mean_tetragonal_shift_along_a_b_c_A": [0.25, 0.13, 0.0], "effective_polar_frequency_per_cm": 254, "ions'_part_of_the_permittivity_33": {"linear": 29.0, "between fields of ±1 MV/cm": 29.2}}}, "monoclinic (P2₁/c)": {"mean_static_permittivity": {"r²SCAN+rVV10": 18.5, "r²SCAN": 19.2, "PBEsol": 19.5, "LDA": 18.6, "HSE06": 18.7}, "static_permittivity's_principal_values": {"r²SCAN+rVV10": [14.9, 19.6, 21.1], "r²SCAN": [15.4, 20.2, 21.8], "PBEsol": [15.7, 20.5, 22.4], "LDA": [14.9, 19.5, 21.3], "HSE06": [15.3, 19.6, 21.2]}, "mean_optical_permittivity": {"r²SCAN+rVV10": 4.66, "r²SCAN": 4.62, "PBEsol": 5.04, "LDA": 5.08, "HSE06": 4.32}, "Hill_bulk_and_shear_moduli_GPa": {"r²SCAN+rVV10": [178, 99]}, "gap_eV": {"r²SCAN+rVV10": 3.84, "r²SCAN": 3.81, "PBEsol": 3.34, "LDA": 3.32, "HSE06": 4.96}, "lattice_constants_A": {"r²SCAN+rVV10": [5.26, 5.107, 5.201], "r²SCAN": [5.3, 5.134, 5.199], "PBEsol": [5.273, 5.114, 5.194], "LDA": [5.213, 5.064, 5.159], "HSE06": [5.314, 5.147, 5.19]}, "what_explains_them_in_r²SCAN+rVV10": {"angles_deg": [90.0, 90.0, 98.9], "volume_per_cation_site_A3": 34.51, "density_g_per_cm3": 10.074, "by_element": {"Ta": {"coordination": 6.7, "bond_A": 2.046, "bader_charge_e": 3.04, "mean_born_charge_e": 6.16, "shift_against_O_pm_per_MV_per_cm": 0.54}, "Hf": {"coordination": 6.7, "bond_A": 2.127, "bader_charge_e": 2.72, "mean_born_charge_e": 5.17, "shift_against_O_pm_per_MV_per_cm": 0.54}, "Ba": {"coordination": 6.7, "bond_A": 2.47, "bader_charge_e": 1.53, "mean_born_charge_e": 2.89, "shift_against_O_pm_per_MV_per_cm": 0.54}, "O": {"coordination": 3.3, "bond_A": 2.123, "bader_charge_e": -1.35, "mean_born_charge_e": -2.58}}, "largest_shear_stress_that_the_held_shape_leaves_GPa": 0.8, "effective_polar_frequency_per_cm": 333, "ions'_part_of_the_permittivity_33": {"linear": 14.8, "between fields of ±1 MV/cm": 14.8}}}}, "changes": {"from": "HfO2, stress-free", "the polar phase's mean static permittivity": {"r²SCAN+rVV10": 1.6, "r²SCAN": 1.9, "PBEsol": 1.6, "LDA": 1.4, "HSE06": 1.9, "methods_agree_on_the_sign": "yes"}, "the polar phase's e33, in C/m²": {"r²SCAN+rVV10": -0.09, "r²SCAN": -0.11, "PBEsol": -0.08, "LDA": -0.1, "HSE06": -0.1, "methods_agree_on_the_sign": "yes"}, "the polar phase's d33 with its plane clamped, in pm/V": {"r²SCAN+rVV10": -0.6, "r²SCAN": -0.58, "PBEsol": -0.55, "LDA": -0.65, "HSE06": -0.55, "methods_agree_on_the_sign": "yes"}, "the tetragonal phase's mean static permittivity": {"r²SCAN+rVV10": -50.1, "r²SCAN": -91.8, "PBEsol": -52.8, "LDA": -25.1, "HSE06": -52.0, "methods_agree_on_the_sign": "yes"}, "the monoclinic phase's mean static permittivity": {"r²SCAN+rVV10": 1.2, "r²SCAN": 1.6, "PBEsol": 1.3, "LDA": 1.1, "HSE06": 1.7, "methods_agree_on_the_sign": "yes"}}, "r²SCAN+rVV10_structure_of_the_polar_phase": {"cell_A": [[10.498, 0.0, 0.0], [0.0, 10.075, 0.0], [0.0, 0.0, 10.128]], "fractional_positions": {"Ta": "0.9829 0.9919 0.9986; 0.4830 0.4862 0.5009", "Hf": "0.9844 0.9884 0.5006; 0.0197 0.7605 0.7515; 0.0210 0.7559 0.2481; 0.9857 0.4906 0.0021; 0.9858 0.4879 0.4948; 0.0157 0.2608 0.7513; 0.0138 0.2586 0.2502; 0.7636 0.9885 0.7498; 0.7676 0.9922 0.2502; 0.7328 0.7623 0.0049; 0.7343 0.7585 0.4926; 0.7688 0.4932 0.2506; 0.7359 0.2595 0.9967; 0.7363 0.2542 0.4996; 0.4826 0.9950 0.0055; 0.4840 0.9876 0.4994; 0.5127 0.7675 0.7573; 0.5157 0.7567 0.2491; 0.4836 0.4899 0.0009; 0.5136 0.2524 0.7471; 0.5192 0.2589 0.2489; 0.2655 0.9939 0.7499; 0.2668 0.9920 0.2513; 0.2359 0.7584 0.0015; 0.2342 0.7575 0.5011; 0.2658 0.4937 0.7500; 0.2671 0.4891 0.2502; 0.2355 0.2597 0.9964; 0.2317 0.2558 0.5007", "Ba": "0.7547 0.5025 0.7484", "O": "0.8688 0.8624 0.8813; 0.8826 0.8488 0.6257; 0.8682 0.8530 0.3715; 0.8919 0.8626 0.1232; 0.9552 0.6020 0.8363; 0.8222 0.5889 0.5219; 0.9454 0.5813 0.3013; 0.8162 0.5912 0.0660; 0.8849 0.3388 0.8858; 0.8920 0.3423 0.6120; 0.8673 0.3514 0.3706; 0.8821 0.3541 0.1271; 0.9392 0.0827 0.8233; 0.8173 0.0829 0.5670; 0.9349 0.0881 0.3190; 0.8200 0.0852 0.0641; 0.6136 0.9202 0.8776; 0.6304 0.8868 0.6252; 0.6173 0.8951 0.3746; 0.6333 0.8952 0.1285; 0.6777 0.7022 0.8292; 0.5679 0.6448 0.5662; 0.6858 0.6670 0.3075; 0.5636 0.6612 0.0692; 0.5987 0.3712 0.8867; 0.6110 0.3811 0.6051; 0.6148 0.4002 0.3720; 0.6366 0.3962 0.1255; 0.6915 0.1655 0.8090; 0.5710 0.1476 0.5713; 0.6862 0.1610 0.3195; 0.5718 0.1574 0.0755; 0.3674 0.8593 0.8767; 0.3814 0.8540 0.6241; 0.3673 0.8533 0.3747; 0.3818 0.8556 0.1260; 0.4410 0.5881 0.8179; 0.3231 0.5851 0.5629; 0.4383 0.5849 0.3250; 0.3171 0.5894 0.0728; 0.3605 0.3585 0.8735; 0.3813 0.3579 0.6232; 0.3695 0.3556 0.3780; 0.3851 0.3544 0.1257; 0.4286 0.0935 0.8256; 0.3201 0.0914 0.5733; 0.4340 0.0900 0.3200; 0.3147 0.0929 0.0728; 0.1145 0.8993 0.8802; 0.1347 0.8951 0.6256; 0.1190 0.8919 0.3757; 0.1317 0.9000 0.1227; 0.1969 0.6703 0.8156; 0.0711 0.6559 0.5727; 0.1884 0.6590 0.3207; 0.0741 0.6606 0.0722; 0.1210 0.3999 0.8742; 0.1355 0.3922 0.6252; 0.1192 0.3918 0.3732; 0.1349 0.3879 0.1249; 0.1831 0.1613 0.8191; 0.0702 0.1537 0.5691; 0.1831 0.1593 0.3189; 0.0617 0.1520 0.0636"}}, "notes_on_the_results": {"doubts": ["In every method the tetragonal cell has distorted with the cell's own period, and only 31 to 41% of the Hf and Zr that could have eight bonds keep them. That can halve its permittivity."]}, "run_times": ["one phase's search with PET-MAD, and its r²SCAN+rVV10 relaxations in our DFT code, 6 runs (96 atoms): 159 to 744 s each on 8 vCPUs (AMD EPYC, Intel Xeon).", "r²SCAN+rVV10 relaxations and responses to fields and strains, for 3 phases, in our DFT code (96 atoms): 4,787 s on 16 vCPUs (AMD EPYC).", "the phases relaxed again in r²SCAN, in our DFT code, with steps from PET-MAD (96 atoms): 155 s on 8 vCPUs (Intel Xeon).", "r²SCAN relaxations and responses to fields and strains, for 3 phases, in our DFT code (96 atoms): 2,066 s on 16 vCPUs (AMD EPYC).", "the phases relaxed again in PBEsol, in our DFT code, with steps from PET-MAD (96 atoms): 143 s on 8 vCPUs (Intel Xeon).", "PBEsol relaxations and responses to fields and strains, for 3 phases, in our DFT code (96 atoms): 1,464 s on 16 vCPUs (AMD EPYC).", "the phases relaxed again in LDA, in our DFT code, with steps from PET-MAD (96 atoms): 270 s on 8 vCPUs (Intel Xeon).", "LDA relaxations and responses to fields and strains, for 3 phases, in our DFT code (96 atoms): 1,914 s on 16 vCPUs (Intel Xeon).", "HSE06 relaxations and responses to fields and strains, for 3 phases, in our DFT code (96 atoms): 536 s on one H100."]}